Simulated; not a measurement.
{"formula": "BaB2Se4", "space_group": "Cc", "property": "point defect", "of": {"defect": "interstitial Ba"}, "method": {"name": "HSE06 supercell at one k-point, with the atoms held where r²SCAN+rVV10 left them after a search in PBEsol, and corrected for its size", "program": "VASP 6.6.1, with our DFT code for the band gap and the permittivities, and pydefect 0.10.1 for the correction"}, "notes": ["Charges from +2 to 0 were calculated, in a supercell of 56 atoms whose images lie 11.7 Å apart. There, at one mean-value k-point, away from Γ, VASP relaxed seven defect structures with PBEsol, and then, with r²SCAN+rVV10, the best at each charge that the defect held. A relaxation stops, often at its first step in the second functional, once it is predicted to gain under 4 meV more in the first or 8 meV in the second, and that gain is counted. One that runs out of steps may have up to 50 meV left. The size correction (after Kumagai and Oba) uses a static permittivity of 9.0 to 10.7 by axis.", "Only its likeliest places were calculated, so a lower one may have been missed. Only the nearest neighbours are listed, so longer bonds may be left out.", "The remaining notes are on the crystal's structure and ground state.", "The gap in r²SCAN+rVV10 is typically 20 to 30% too narrow, by our tests."], "caution": "Some of these results are doubtful; see the notes after them.", "structure": {"cell": {"a": 6.927, "b": 16.517, "c": 6.38, "beta": 112.34}, "sites": [["Ba", "4a", 0, 0.1556, 0], ["B", "4a", 0.0821, 0.4798, 0.9101], ["B", "4a", 0.3109, 0.1352, 0.588], ["Se", "4a", 0.105, 0.2191, 0.5301], ["Se", "4a", 0.2712, 0.4854, 0.7311], ["Se", "4a", 0.3088, 0.0475, 0.7906], ["Se", "4a", 0.4904, 0.1399, 0.4133]], "relaxed_in": "r²SCAN+rVV10", "starting_structure": "a guess, made by putting other elements into another crystal's structure, and relaxing or resizing it with learned potentials"}, "values": {"host_band_gap_eV": 2.92, "stable_charges": [2, 1, 0], "further_charges_may_be_stable": true, "transition_levels": [{"charges": "+2/+1", "above_valence_band_eV": 2.1, "below_conduction_band_eV": 0.83}, {"charges": "+1/0", "above_valence_band_eV": null, "below_conduction_band_eV": null}]}, "ground_state": {"method": "r²SCAN+rVV10", "program": "our DFT code", "energy_above_hull_meV_per_atom": 0, "magnetic_order": "none"}, "notes_on_the_results": {"notes": ["VASP then ran HSE06 on three of the defect's structures and on the perfect cell, with the atoms held. Those are the states that were stable in r²SCAN or might become so, and the hybrid hasn't tested any other charge. The valence-band top is the perfect cell's highest level, moved by r²SCAN's step from its k-point to the true top, and the gap of 2.9 eV is HSE06's by our DFT code.", "As the Fermi level rises through the gap, the defect's charge goes from +2 to +1, then 0. (+2/+1) lies 2.10 eV above the valence-band top and 0.83 eV below the conduction-band bottom. (+1/0) isn't settled: at a charge of 0, a further electron may well be held like the one before it, but this method can't show by how much. It isn't known whether the defect can turn negative.", "Counting from the valence-band top, the study from r²SCAN+rVV10's energies, in the same gap, has (+2/+1) at 1.91 eV; (+1/0) not settled. That study's energy at a charge of +1 isn't plain r²SCAN's, whose self-interaction tends to spread a carrier. The trapped electron's energy is taken from its orbital, as calculated in the same structure without that carrier. Not all of that study's levels are settled.", "At a charge of +2, it has 8 Se at 3.02 to 3.67 Å, 3 B at 3.23 to 3.50 Å and 1 Ba at 3.58 Å, and one Ba atom has moved 1.6 Å away from it. At a charge of +1, with one unpaired electron and 51% of the atoms' spin on one B, it has 7 Se at 3.01 to 3.59 Å, 3 B at 3.11 to 3.63 Å and 1 Ba at 3.67 Å, and one Ba atom has moved 1.4 Å away from it.", "With self-interaction taken out, the study in r²SCAN traps an electron 1.01 eV from the conduction-band bottom, at a charge of +1. Methods can differ by half an eV or more on such a carrier, even on one structure.", "At a charge of +2 at least one starting structure didn't settle, or rearranged the whole cell, and is left out.", "HSE06 often makes so wide a gap too narrow, by a few tenths of an eV or, in the widest, by over 2 eV, so levels may lie further from one edge or both than is given, and one just inside the true gap may be missed."], "on_the_method": {"known_error": "This sort of defect wasn't checked systematically, but donors' levels deeper than 0.1 eV were 0.3 eV from measured ones on average, and anion vacancies' 0.5 eV."}}, "run_times": {"this_property": ["Our DFT code, r²SCAN single point, 2 runs (14 atoms): 16 s (32 k-points) and 33 s (120 k-points) on 4 vCPUs (AMD EPYC).", "Our DFT code, r²SCAN single point with band energies (14 atoms, 32 k-points, bands at 80 k-points): 21 s on 16 vCPUs (AMD EPYC).", "Our DFT code, r²SCAN single point with band energies, 2 runs (14 atoms, 32 k-points): 22 s (bands at 15 k-points) and 26 s (bands at 25 k-points) on 4 vCPUs (AMD EPYC).", "Our DFT code, HSE06 single point with band energies (14 atoms, 32 k-points, bands at 3 k-points): 2.9 min on 16 vCPUs (AMD EPYC).", "Our DFT code, r²SCAN single point with band energies (14 atoms, 60 k-points, bands at 4 k-points): 22 s on 4 vCPUs (AMD EPYC).", "Our DFT code, r²SCAN DFPT Γ-point phonons, permittivity and Born charges with their ground state (14 atoms, 48 k-points, further k-points of its own for the field's response): 75 s on 16 vCPUs (AMD EPYC).", "pydefect, finite-size charge corrections, 18 runs: 2 to 4 s each on 4 vCPUs, summing to 45 s.", "Its runs, timed or not, include those on the perfect crystal, and the semilocal search for the defect's structures."]}}